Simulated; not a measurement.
{"series": "on hydroxylated monoclinic ZrO₂(-111), with 4.5 bridging OH per nm²: first AlL₃ binds at O–H and loses L as HL; and in this step H₂O replaces the grafted group's L with OH, releasing HL", "what_changes": "the ligand L", "about": "These values are gathered from the members' own records, and the series may have further members that aren't given here. A pair of members is compared in the methods that have both. The methods disagree on it if two put it in opposite orders, each by more than any stated margin, and it's otherwise too close to tell if one is within that margin. Signs are counted likewise. A percentage is null where the mean size is within the margin. Agreement between methods doesn't show that they're right.", "quantities": [{"quantity": "the barrier from the lowest earlier minimum on the surface to the saddle, in eV"}, {"quantity": "the largest rise on the whole way from the reactants to the products, any desorption included, in eV"}, {"quantity": "the saddle's energy from the gas, in eV"}, {"quantity": "the adsorption energy, in eV", "methods_and_checks": ["Plane-wave PAW DFT on slabs in VASP 6.6.1, with no zero-point terms. A learned potential proposed the structures, r²SCAN+rVV10 converged them, and any other method is a single point on those. This sort of step missed our check against measurements. Against 4 measured apparent activation energies, of silanes with silica's OH and of water with Al–CH₃, with zero-point terms added, r²SCAN+rVV10 was off by 0.27 eV on average (31% of their mean size), and too low in 2. On the same structures the error was 0.26 eV (30%) in HSE06-D3(BJ), 0.28 eV (33%) in rev-vdW-DF2, 0.48 eV (56%) in RPBE. Of 5 differences over 0.3 eV between those cases, r²SCAN+rVV10 had the right sign in 3, and was off by 0.45 eV (55%) on average. One reference was measured in supercritical CO₂, and one is our slope through two measured rates. No barrier of a metal precursor, or on a nitride, was checked. As a rough test of energies, one molecule's ligand exchanges in r²SCAN+rVV10 released this share of a whole cycle's measured heat, which includes the film's condensation: 72% for Al₂O₃. These checks, and any counts of repeated searches, are from calculations in our DFT code, another code. On our DFT code's structures for 81 cases, VASP's barriers and energies differed from that code's by a mean 0.016 eV in r²SCAN+rVV10 (1.4% of their mean size), by 0.009 eV or less in HSE06-D3(BJ) and RPBE (under 1%), and by 0.031 eV in rev-vdW-DF2 (3%). In the 38 quickest of 64 cases that were repeated whole, r²SCAN+rVV10's values differed by a median 0.013 eV (1%). But three of those searches ended with another path or site, and had values up to fourfold, or 1.5 eV, apart. RPBE has no dispersion term, so can put a state that dispersion binds, as it does a large adsorbed molecule, far too high. The methods' agreement is therefore also counted without it."], "agreement": {"margin": 0.03, "all methods but RPBE": {"on_each_pair's_order": {"agree": 1, "disagree": 0}}, "all methods": {"on_each_pair's_order": {"agree": 1, "disagree": 0}}, "HSE06-D3(BJ) against r²SCAN+rVV10": {"on_each_pair's_order": {"agree": 1, "disagree": 0}, "mean_difference": 0.1, "mean_absolute_difference_as_percent_of_the_mean_size": 9.1}, "rev-vdW-DF2 against r²SCAN+rVV10": {"on_each_pair's_order": {"agree": 1, "disagree": 0}, "mean_difference": 0.115, "mean_absolute_difference_as_percent_of_the_mean_size": 10.5}, "RPBE against r²SCAN+rVV10": {"on_each_pair's_order": {"agree": 1, "disagree": 0}, "mean_difference": 0.65, "mean_absolute_difference_as_percent_of_the_mean_size": 59.4}}}, {"quantity": "the reaction energy, in eV", "methods_and_checks": ["Plane-wave PAW DFT on slabs in VASP 6.6.1, with no zero-point terms. A learned potential proposed the structures, r²SCAN+rVV10 converged them, and any other method is a single point on those. This sort of step missed our check against measurements. Against 4 measured apparent activation energies, of silanes with silica's OH and of water with Al–CH₃, with zero-point terms added, r²SCAN+rVV10 was off by 0.27 eV on average (31% of their mean size), and too low in 2. On the same structures the error was 0.26 eV (30%) in HSE06-D3(BJ), 0.28 eV (33%) in rev-vdW-DF2, 0.48 eV (56%) in RPBE. Of 5 differences over 0.3 eV between those cases, r²SCAN+rVV10 had the right sign in 3, and was off by 0.45 eV (55%) on average. One reference was measured in supercritical CO₂, and one is our slope through two measured rates. No barrier of a metal precursor, or on a nitride, was checked. As a rough test of energies, one molecule's ligand exchanges in r²SCAN+rVV10 released this share of a whole cycle's measured heat, which includes the film's condensation: 72% for Al₂O₃. These checks, and any counts of repeated searches, are from calculations in our DFT code, another code. On our DFT code's structures for 81 cases, VASP's barriers and energies differed from that code's by a mean 0.016 eV in r²SCAN+rVV10 (1.4% of their mean size), by 0.009 eV or less in HSE06-D3(BJ) and RPBE (under 1%), and by 0.031 eV in rev-vdW-DF2 (3%). In the 38 quickest of 64 cases that were repeated whole, r²SCAN+rVV10's values differed by a median 0.013 eV (1%). But three of those searches ended with another path or site, and had values up to fourfold, or 1.5 eV, apart. RPBE has no dispersion term, so can put a state that dispersion binds, as it does a large adsorbed molecule, far too high. The methods' agreement is therefore also counted without it."], "agreement": {"margin": 0.03, "all methods but RPBE": {"on_each_pair's_order": {"agree": 1, "disagree": 0}}, "all methods": {"on_each_pair's_order": {"agree": 1, "disagree": 0}}, "HSE06-D3(BJ) against r²SCAN+rVV10": {"on_each_pair's_order": {"agree": 1, "disagree": 0}, "mean_difference": 0.13, "mean_absolute_difference_as_percent_of_the_mean_size": 10.9}, "rev-vdW-DF2 against r²SCAN+rVV10": {"on_each_pair's_order": {"agree": 1, "disagree": 0}, "mean_difference": 0.07, "mean_absolute_difference_as_percent_of_the_mean_size": 5.9}, "RPBE against r²SCAN+rVV10": {"on_each_pair's_order": {"agree": 1, "disagree": 0}, "mean_difference": 0.01, "mean_absolute_difference_as_percent_of_the_mean_size": 0.8}}}]}